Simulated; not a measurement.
{"formula": "CaLa2Bi2", "space_group": "P4/mbm", "property": "plasma frequency and Fermi velocity", "method": {"name": "r²SCAN+rVV10", "program": "The DFT code and BoltzTraP2 26.3.1", "known_error": "In our tests on 28 metals, its plasma frequencies missed the measured ones by 13% in the median and were mostly too high, most of all in the magnets Fe and FeSn, at 1.7 and 2.6 times the measured."}, "notes": ["BoltzTraP2 interpolated the bands from 175 irreducible k-points. The sums over the Fermi surface are at 300 K, without spin–orbit coupling. The plasma frequency is Drude's, unscreened. All electrons are taken to have one mean free path λ, which isn't calculated. Correlations that make electrons heavier are left out."], "caution": "Some of these results are doubtful; see the notes after them.", "structure": {"cell": {"a": 8.683, "c": 4.479}, "sites": [["Ca", "2a", 0, 0, 0], ["La", "4h", 0.1527, 0.6527, 0.5], ["Bi", "4g", 0.3474, 0.8474, 0]], "relaxed_in": "r²SCAN+rVV10", "starting_structure": "a calculated one from the Open Quantum Materials Database"}, "values": {"plasma_frequency_eV": 1.37, "rms_fermi_velocity_1e5_m_per_s": 2.94, "resistivity_times_mean_free_path_1e-16_ohm_m2": 80.6, "lowest_plasma_frequency_eV": 1.15, "highest_plasma_frequency_eV": 1.47, "resistivity_times_mean_free_path_along_best_axis_1e-16_ohm_m2": 68.7, "resistivity_times_mean_free_path_along_worst_axis_1e-16_ohm_m2": 124}, "ground_state": {"method": "r²SCAN+rVV10", "program": "dft", "energy_above_hull_meV_per_atom": 5, "magnetic_order": "none"}, "notes_on_the_results": {"notes": ["The plasma frequency is 1.47 eV in the ab plane and 1.15 along c, with a root mean square of 1.37. On their own k-mesh, these sums have 0.28 states per eV and atom at the Fermi level.", "The resistivity times λ is 68.7 × 10⁻¹⁶ Ω m² in the ab plane and 124 along c, with a harmonic mean of 80.6.", "In this method it has few carriers, whose number rests on a slight overlap of the bands, so these figures are only rough."]}, "run_times": {"this_property": ["r²SCAN+rVV10 single point with band energies, 5 runs (10 atoms, 160 k-points): from 10 s (bands at 36 k-points) to 31 s (bands at 320 k-points) on 16 vCPUs (AMD EPYC), summing to 91 s.", "BoltzTraP2, band interpolation and Boltzmann transport, 3 runs (10 atoms, 5 bands): from 2 s (36 irreducible k-points) to 3 s (175 irreducible k-points) on 4 vCPUs, summing to 7 s.", "Together these used 25 vCPU-minutes."]}}